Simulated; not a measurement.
{"formula": "Hg2IrBr8", "space_group": "C2/m", "property": "electric field gradients and quadrupole couplings", "method": {"name": "r²SCAN+rVV10", "program": "dft", "known_error": "These runs use the DFT code's usual PAW data, as the ground state did."}, "notes": ["The gradients are for atoms at rest. Vzz is the tensor's principal value of largest size. A coupling is the size of eQVzz/h, for the isotope's tabulated quadrupole moment Q (Stone, IAEA, INDC(NDS)-0833, 2021). A site's number counts its element's sites in the structure's order.", "Spin–orbit coupling is left out, which can move the gradients at and beside Hg and Ir. In our tests it moved some heavy elements' by next to nothing, and Bi's in Bi₂Se₃ by over half.", "We haven't compared a gradient at Hg with measurement, so the known error doesn't cover it.", "The gradients are those of the magnetic state, whose order, uneven filling of the orbitals or slight distortion can give a site a gradient or an asymmetry that the structure's symmetry forbids. Where it makes a site's atoms differ, the largest is given. An NQR line leaves out the hyperfine field of that order, which would split it.", "The gradient at Ir depends on how its open d shell is filled, which spin–orbit coupling, left out here, can change. In our tests on four salts of Fe with nearly degenerate d orbitals, the splittings were mostly 1.6 to 3 times too large.", "The remaining notes are on the crystal's structure and ground state.", "Without a U, the gap in r²SCAN+rVV10 of a compound with moments on an open d shell can be several times too narrow.", "The magnetic orders were compared without spin–orbit coupling, which is strong on Ir, and can change which is lowest.", "r²SCAN+rVV10 can choose the wrong magnetic order, or give one to a crystal that really has none."], "values": {"sites": {"Hg": {"Vzz_1e21_V_per_m2": -2.8, "asymmetry": 0.75, "Vzz_axis": "at 57° to its shortest bond (to Br)", "isotope": "201Hg", "quadrupole_coupling_size_MHz": 26.2, "highest_NQR_line_MHz": 14.3}, "Ir": {"Vzz_1e21_V_per_m2": -21.0, "asymmetry": 0.02, "isotope": "191Ir", "quadrupole_coupling_size_MHz": 413, "highest_NQR_line_MHz": 207}, "Br1": {"Vzz_1e21_V_per_m2": 35.5, "asymmetry": 0.07, "isotope": "79Br", "quadrupole_coupling_size_MHz": 265, "highest_NQR_line_MHz": 133}, "Br2": {"Vzz_1e21_V_per_m2": -28.2, "asymmetry": 0.19, "isotope": "79Br", "quadrupole_coupling_size_MHz": 210, "highest_NQR_line_MHz": 106}, "Br3": {"Vzz_1e21_V_per_m2": 37.0, "asymmetry": 0.54, "isotope": "79Br", "quadrupole_coupling_size_MHz": 276, "highest_NQR_line_MHz": 145}}}, "structure": {"cell": {"a": 11.957, "b": 7.998, "c": 6.768, "beta": 89.41}, "sites": [["Hg", "4h", 0, 0.2696, 0.5], ["Ir", "2a", 0, 0, 0], ["Br", "4i", 0.1239, 0, 0.2936], ["Br", "4i", 0.3551, 0, 0.6499], ["Br", "8j", 0.1183, 0.2181, 0.8487]], "relaxed_in": "r²SCAN+rVV10", "starting_structure": "a calculated one from the Alexandria database"}, "ground_state": {"method": "r²SCAN+rVV10", "program": "dft", "energy_above_hull_meV_per_atom": 24, "magnetic_order": "antiferromagnetic"}, "notes_on_the_results": {"notes": ["The gradient at Ir is less sure than the known error says.", "The remaining notes are on the crystal's structure and ground state.", "We don't give the band gap with spin–orbit coupling, which is in doubt."]}, "run_times": {"this_property": ["r²SCAN+rVV10 single point with electric field gradients (22 atoms, 144 k-points, spin-polarised): 91 s on 16 vCPUs (Intel Xeon)."]}}